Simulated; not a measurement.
{"formula": "Pd7AgTe2", "space_group": "I4/mmm", "property": "Bader charges", "method": {"name": "r²SCAN, with Bader's analysis of the density", "program": "our DFT code", "known_error": "In our tests on over 100 crystals, our DFT code's and VASP's mean charges of an element differed by 0.01 e in the median, and by about 0.3 e at most, in perchlorates, where our DFT code's match a calculation with all the electrons."}, "notes": ["A Bader charge is not an oxidation state: in a salt it's usually smaller, and in an alloy it also counts how the atoms share the space.", "Our own script averages the atoms' charges, and gives any maximum of the density on a bond between two like atoms of a non-metal or metalloid to those atoms.", "Electrons between the atoms, as in an electride, count as an atom's unless the density has a maximum there.", "The values leave out spin–orbit coupling."], "values": {"mean_charges_e": {"Pd": -0.11, "Ag": 0.14, "Te": 0.33}, "mean_basin_volumes_Å3": {"Pd": 17.5, "Ag": 15.4, "Te": 21.1}}, "structure": {"cell": {"a": 4.013, "c": 22.363}, "sites": [["Pd", "2a", 0, 0, 0], ["Pd", "4d", 0, 0.5, 0.25], ["Pd", "8g", 0, 0.5, 0.0888], ["Ag", "2b", 0, 0, 0.5], ["Te", "4e", 0, 0, 0.1662]], "relaxed_in": "r²SCAN", "starting_structure": "a calculated one from the Alexandria database"}, "ground_state": {"method": "r²SCAN", "program": "our DFT code", "energy_above_hull_meV_per_atom": 43, "magnetic_order": "none"}, "run_times": {"this_property": ["Our DFT code, r²SCAN single point with Bader charges (10 atoms, 576 k-points): 39 s on 4 vCPUs (AMD EPYC)."]}}